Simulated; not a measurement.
{"formula": "HfTi2Mo", "space_group": "Immm", "property": "plasma frequency and Fermi velocity", "method": {"name": "r²SCAN", "program": "The DFT code and BoltzTraP2 26.3.1", "known_error": "In our tests on 28 metals, its plasma frequencies missed the measured ones by 13% in the median and were mostly too high, most of all in the magnets Fe and FeSn, at 1.7 and 2.6 times the measured."}, "notes": ["BoltzTraP2 interpolated the bands from 438 irreducible k-points. The sums over the Fermi surface are at 300 K, without spin–orbit coupling. The plasma frequency is Drude's, unscreened. All electrons are taken to have one mean free path λ, which isn't calculated. Correlations that make electrons heavier are left out."], "values": {"plasma_frequency_eV": 4.11, "rms_fermi_velocity_1e5_m_per_s": 3.45, "resistivity_times_mean_free_path_1e-16_ohm_m2": 10.9, "lowest_plasma_frequency_eV": 3.15, "highest_plasma_frequency_eV": 4.71, "resistivity_times_mean_free_path_along_best_axis_1e-16_ohm_m2": 8.14, "resistivity_times_mean_free_path_along_worst_axis_1e-16_ohm_m2": 17.1}, "structure": {"cell": {"a": 3.247, "b": 4.717, "c": 9.368}, "sites": [["Hf", "2a", 0, 0, 0], ["Ti", "4j", 0.5, 0, 0.2804], ["Mo", "2c", 0.5, 0.5, 0]], "relaxed_in": "r²SCAN", "starting_structure": "a calculated one from the Alexandria database"}, "ground_state": {"method": "r²SCAN", "program": "dft", "energy_above_hull_meV_per_atom": 19, "magnetic_order": "none"}, "notes_on_the_results": {"notes": ["The plasma frequency is 4.71 eV along a, 4.30 along b and 3.15 along c, with a root mean square of 4.11. On their own k-mesh, these sums have 0.97 states per eV and atom at the Fermi level.", "The resistivity times λ is 8.14 × 10⁻¹⁶ Ω m² along a, 10.7 along b and 17.1 along c, with a harmonic mean of 10.9."]}, "run_times": {"this_property": ["r²SCAN single point with band energies, 3 runs (4 atoms, 648 k-points): from 13 s (bands at 171 k-points) to 19 s (bands at 320 k-points) on 4 vCPUs (AMD EPYC), summing to 46 s.", "BoltzTraP2, band interpolation and Boltzmann transport, 2 runs (4 atoms, 5 bands): 6 s (171 irreducible k-points) and 6 s (438 irreducible k-points) on 4 vCPUs (AMD EPYC).", "Together these used 3.9 vCPU-minutes."]}}